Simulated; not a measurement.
{"formula": "SrCaAuBi", "space_group": "F-43m", "property": "orbital make-up of the electronic states", "method": {"name": "r²SCAN+rVV10, with Löwdin's projections of the states", "program": "our DFT code", "known_error": "In our tests on 61 crystals, our DFT code and VASP agreed within 0.05 eV on a centre and 1 point on a share nine times in ten, but another choice of orbitals often changes a share by 10 to 60% of itself, and typically moves a centre by 0.1 eV, or by 0.3 for an early metal's d and 0.7 for a metal's p."}, "notes": ["Our DFT code projects the states on free atoms' orbitals, made orthogonal by Löwdin's method, and our own script averages over energy, so counts and shares are approximate.", "A shell's centre is the mean energy of the middle 80% of its filled states, over all its element's atoms, and its marks are the means around their 10% and 90% points. Its count includes its share of the bonds, so a formally empty shell has one too.", "Energies are from the valence-band top, and states are counted down to −12 eV, or −17 for Bi 6s and Bi 6p. A shell may have gaps between its marks, so its centre is a mean and needn't be a level. Weight in a distant band can pull a mark far out, and the centre too.", "The shares of the highest filled and the lowest empty state are means over any states that are degenerate with them. Those within 0.3 eV can differ, since a flatter band nearby can outweigh that state.", "The rest of the states lies in shells that aren't named, such as most elements' outer s, or in no orbital, as between the atoms. Most metals' empty p shells aren't projected on, so their neighbours' counts and shares take in part of that weight.", "The empty d shells of Sr and Ca are projected on for the shares, and not for the counts.", "The d shells of Sr and Ca are wide enough to take in part of the neighbours' states, so their weight in the filled states can be too high.", "These states are calculated without spin–orbit coupling, which would split Au 5d and Bi 6p, and could mix or swap the make-up of the band edges.", "The remaining notes are on the crystal's structure and ground state.", "The ground state's two gaps alone don't show whether spin–orbit coupling has inverted the bands.", "Without spin–orbit coupling, the gap in r²SCAN+rVV10 of a compound of Pb, Bi or Po can be far wider than the real one, as it is in PbTe and Bi₂Te₃.", "With spin–orbit coupling a gap in r²SCAN+rVV10 is usually too narrow, unless the bands are inverted, so it needn't be nearer the real one than the gap without."], "values": {"filled_shells": {"Au 5d": {"electrons_per_atom": 9.9, "centre_eV": -4.18, "lower_mark_eV": -4.4, "upper_mark_eV": -3.8}, "Bi 6s": {"electrons_per_atom": 1.8, "centre_eV": -10.73, "lower_mark_eV": -10.9, "upper_mark_eV": -9.4}, "Bi 6p": {"electrons_per_atom": 4.7, "centre_eV": -2.06, "lower_mark_eV": -4.3, "upper_mark_eV": -0.9}}, "shares_within_0.3_eV_of_the_valence_band_top_percent": {"Bi 6p": 46, "Ca 3d": 10, "Sr 4d": 10, "Au 5d": 3, "Bi 6s": 1, "the rest": 30}, "shares_within_0.3_eV_of_the_conduction_band_bottom_percent": {"Sr 4d": 27, "Ca 3d": 20, "Bi 6s": 8, "Bi 6p": 5, "Au 5d": 1, "the rest": 39}, "shares_of_the_highest_filled_state_percent": {"Bi 6p": 46, "Ca 3d": 9, "Sr 4d": 8, "Au 5d": 3, "Bi 6s": 1, "the rest": 33}, "shares_of_the_lowest_empty_state_percent": {"Sr 4d": 41, "Ca 3d": 28, "Bi 6s": 11, "the rest": 19}}, "structure": {"cell": {"a": 7.726}, "sites": [["Sr", "4a", 0, 0, 0], ["Ca", "4b", 0.5, 0.5, 0.5], ["Au", "4c", 0.25, 0.25, 0.25], ["Bi", "4d", 0.75, 0.75, 0.75]], "relaxed_in": "r²SCAN+rVV10", "starting_structure": "a calculated one from the Alexandria database"}, "ground_state": {"method": "r²SCAN+rVV10", "program": "our DFT code", "energy_above_hull_meV_per_atom": 54, "magnetic_order": "none"}, "run_times": {"this_property": ["Our DFT code, r²SCAN+rVV10 single point with density of states, 2 runs (4 atoms, 7×7×7 k-mesh, 13×13×13 k-mesh for the density of states): 19 to 21 s each on 4 vCPUs (AMD EPYC).", "Of these, the runs added for the analysis of the shells (methods run: r²SCAN+rVV10) used 84 vCPU-seconds.", "Of these, the runs added for the analysis of the band edges (methods run: r²SCAN+rVV10) used 76 vCPU-seconds.", "A calculation may also rest on runs that weren't added for it."]}}